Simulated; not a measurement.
{"formula": "Y3Al5O12", "space_group": "Ia-3d", "property": "sound speeds, the Debye temperature, and rough estimates of the thermal conductivity", "method": {"name": "Christoffel's equation for sound, starting from the crystal as relaxed in vdW-DF2", "program": "VASP 6.6.1", "run_in": "vdW-DF2", "by_quantity": ["Debye temperature, longitudinal speed of sound, transverse speed of sound: vdW-DF2, from the elastic constants"], "in_general": "The elastic constants, from strained cells in the ground state's own method, give the speeds and the Debye temperature. Cahill's model gives the conductivity of a glass, and Slack's formula a rough one for the crystal, with no scattering calculated and the anharmonicity guessed from Poisson's ratio. In our test on 51 measured crystals, with r²SCAN's elastic constants, Slack's was typically off by a factor of 2.6, either way. The ground state's own program gives the stresses. Our own scripts fit the elastic constants to them, and apply the published formulas."}, "values": {"longitudinal_sound_speed_of_a_polycrystal_in_km/s": 8.33, "shear_sound_speed_of_a_polycrystal_in_km/s": 4.88, "Debye_mean_of_the_sound_speeds_in_km/s": 5.41, "highest_sound_speed_in_any_direction_in_km/s": 8.39, "lowest_sound_speed_in_any_direction_in_km/s": 4.78, "acoustic_impedance_of_a_polycrystal_in_MRayl": 35.7, "Debye_temperature_from_the_elastic_constants_in_K": 714, "least_lattice_thermal_conductivity_at_300_K_by_Cahill's_model_in_W/(m_K)": 1.45, "lattice_thermal_conductivity_at_300_K_by_Slack's_formula_in_W/(m_K)": 6.7}, "structure": {"cell": {"a": 12.254}, "sites": [["Y", "24c", 0.125, 0, 0.25], ["Al", "16a", 0, 0, 0], ["Al", "24d", 0.375, 0, 0.25], ["O", "96h", 0.0306, 0.0497, 0.6492]], "relaxed_in": "vdW-DF2", "starting_structure": "a measured one from the Crystallography Open Database"}, "notes_on_the_results": {"notes": ["Sound, from the elastic constants by VASP's vdW-DF2: in a polycrystal 8.33 km/s lengthwise and 4.88 in shear, from a bulk modulus of 162 GPa, a shear modulus of 102 GPa and a density of 4.29 g/cm³. Its acoustic impedance is 35.7 MRayl.", "The three waves' speeds in km/s are 8.26, 4.94 and 4.94 along a. Over all directions they range from 4.78 to 8.39.", "Debye temperature: 714 K, from a mean speed of 5.41 km/s, which is over the single crystal's directions and weights the slowest waves most.", "Cahill's model gives 1.45 W/(m K) at 300 K for the conductivity that its lattice would have as a glass, which is roughly the least that it could have.", "Slack's formula gives 6.7 W/(m K) at 300 K, for 80 atoms in the primitive cell and a Grüneisen parameter of 1.45, which is only guessed from Poisson's ratio, 0.24. No scattering of phonons was calculated."]}, "run_times": {"this_calculation": ["The learned potential PET-OMat, finite-difference Hessian to precondition DFT's relaxation, 2 runs (80 atoms): 36 to 37 s each on 4 vCPUs (AMD EPYC).", "VASP, vdW-DF2 relaxation in a fixed cell for the elastic constants, 2 runs (80 atoms, 3×3×3 k-mesh, 5 steps): 47 to 49 min each on 32 vCPUs.", "Together these used 51 vCPU-hours."]}}